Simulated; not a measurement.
{"formula": "CsPbBiTe3", "space_group": "P2_1/m", "property": "relaxed structure and formation energy", "method": {"name": "r²SCAN+rVV10", "program": "dft"}, "notes": ["A learned potential took the relaxation's first steps, and DFT finished it. No distortion of lower symmetry was looked for, except any that an order of spins or orbitals brings, so the crystal may be unstable against one.", "The values with spin–orbit coupling rest on a further run, with no atom moved. All the others leave it out. In our tests on four compounds of Pb, formation energies lay 0.12 eV per atom below measured enthalpies on average without the coupling, and 0.03 below with it.", "The hull is built from a list of measured and predicted phases of these elements, in the same method. Most of those were relaxed by a learned potential and then loosely by DFT, which in a few left the potential's cell as it was.", "Without spin–orbit coupling, which lowers free atoms of Tl, Pb, Bi and Po, the cohesive energy is too high.", "A label such as Te1 counts that element's sites, in the structure's order.", "The formation energy is relative to bcc Cs, fcc Pb, rhombohedral Bi and trigonal Te.", "Our list of phases has no other structure of this formula, so none was compared.", "Its two gaps alone don't show whether spin–orbit coupling has inverted the bands.", "Without spin–orbit coupling, the gap in r²SCAN+rVV10 of a compound of Pb, Bi or Po can be far wider than the real one, as it is in PbTe and Bi₂Te₃.", "With spin–orbit coupling a gap in r²SCAN+rVV10 is usually too narrow, unless the bands are inverted, so it needn't be nearer the real one than the gap without."], "values": {"formation_energy_eV_per_atom": -0.602, "energy_above_hull_meV_per_atom": 56, "cohesive_energy_eV_per_atom": 2.93, "band_gap_eV": 0.95, "gap_is_direct": false, "least_direct_gap_eV": 0.97, "density_g_per_cm3": 6.36, "volume_Å3_per_atom": 40.58, "magnetic_order": "none", "formation_energy_with_spin_orbit_eV_per_atom": -0.545, "band_gap_with_spin_orbit_eV": 0.38, "least_direct_gap_with_spin_orbit_eV": 0.56, "dimensions_of_bonding": 3, "is_polar": false, "nearest_neighbours_Å": {"Pb–Te": 2.99, "Bi–Te": 3.05, "Cs–Te": 3.75}, "neighbours": {"Cs": "7 Te at 3.75 to 4.08 Å and 1 Pb at 3.80 Å", "Pb": "3 Te (1 at 2.99 and 2 at 3.03 Å), 2 Pb at 3.42 Å and 1 Cs at 3.80 Å", "Bi": "6 Te at 3.05 to 3.23 Å [BiTe₆ octahedron, angles 85 to 93°]", "Te1": "1 Pb at 2.99 Å, 2 Bi at 3.19 Å and 3 Cs (2 at 3.95 and 1 at 3.97 Å)", "Te2": "3 Bi (1 at 3.05 and 2 at 3.09 Å) and 2 Cs at 3.75 Å", "Te3": "2 Pb at 3.03 Å, 1 Bi at 3.23 Å and 2 Cs at 4.08 Å"}, "lowest_mixture_of_other_formulas": [{"formula": "CsBiTe2", "space_group": "R-3m", "share_of_atoms": 0.667, "formation_energy_eV_per_atom": -0.742, "structure_is_by_analogy": true}, {"formula": "PbTe", "space_group": "Fm-3m", "share_of_atoms": 0.333, "formation_energy_eV_per_atom": -0.489, "structure_is_from": "the Materials Project"}], "energy_above_that_mixture_meV_per_atom": 56}, "structure": {"cell": {"a": 10.536, "b": 4.494, "c": 10.705, "beta": 106.11}, "sites": [["Cs", "2e", 0.1785, 0.25, 0.2116], ["Pb", "2e", 0.1267, 0.25, 0.5494], ["Bi", "2e", 0.6404, 0.25, 0.1495], ["Te", "2e", 0.1397, 0.25, 0.8318], ["Te", "2e", 0.5623, 0.25, 0.8534], ["Te", "2e", 0.6826, 0.25, 0.4603]], "relaxed_in": "r²SCAN+rVV10", "before_relaxation": {"source": "a calculated one from the Alexandria database", "space_group": "P2_1/m", "cell": {"a": 10.664, "b": 4.562, "c": 11.168, "beta": 105.71}, "sites": [["Cs", "2e", 0.1874, 0.25, 0.2253], ["Pb", "2e", 0.125, 0.25, 0.568], ["Bi", "2e", 0.6417, 0.25, 0.1435], ["Te", "2e", 0.1423, 0.25, 0.8428], ["Te", "2e", 0.5604, 0.25, 0.8581], ["Te", "2e", 0.6871, 0.25, 0.4443]]}}, "notes_on_the_results": {"notes": ["Through its 3 Te, Pb shares edges with 2 Bi, and corners with 2 Pb (Pb–Te–Pb 96°). Through its 6 Te, Bi shares edges with 2 Pb and 4 Bi. That count leaves out Cs.", "No moments survive from a start with parallel spins.", "The band gap is indirect, from Γ to a point near k = (0.03, 0, 0.18). At their nearest, the two edges' k-points lie 0.12 Å⁻¹ apart. The least direct gap lies at Γ. Here k is in the reciprocal axes of the conventional cell."], "on_the_method": {"known_error": "On compounds with a large volume per atom in our tests, it missed measured formation enthalpies by 0.06 eV per atom and volumes by 1.7% on average. Its competing phases and elements may have used any of our builds. Put on one zero, their energies agreed within 0.13 meV per atom in nine of ten, but about one magnetic run in fifty ended in another state."}}, "run_times": {"relaxation_and_ground_state": ["The learned potential PET-MAD, first guess at the structure, which DFT may not use (12 atoms): 10 s on 4 vCPUs (Intel Xeon).", "r²SCAN+rVV10 single point, 2 runs (12 atoms, 24 k-points): 17 s and 28 s (spin-polarised) on 4 vCPUs (Intel Xeon).", "r²SCAN+rVV10 relaxation, 2 runs (12 atoms): 15 s (84 k-points, 2 steps) and 21 s (40 k-points, 9 steps) on 16 vCPUs (Intel Xeon).", "r²SCAN+rVV10 single point with band energies, 4 runs (12 atoms, 48 k-points): from 9 s (bands at 10 k-points) to 28 s (bands at 108 k-points) on 16 vCPUs (Intel Xeon), summing to 60 s.", "r²SCAN+rVV10+SOC single point with band energies, 2 runs (12 atoms, 24 k-points): 36 s (with a search for the band edges over many further k-points) and 45 s (bands at 14 k-points) on 16 vCPUs (Intel Xeon).", "Together these used 51 vCPU-minutes."]}}